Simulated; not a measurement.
{"formula": "MgRu2Ga2", "space_group": "P4/mbm", "property": "surface energy and work function", "of": {"face": "(2 1 0)", "termination": "half a plane of Mg, with Ga at 0.30 Å beneath it as cut"}, "method": {"name": "r²SCAN on a slab", "program": "dft", "known_error": "In our r²SCAN tests, work functions were 0.2 eV too low on average and up to 0.7 (37 faces of 16 crystals), and five elements' mean surface energies within 21% of measurement; compounds' are untested."}, "notes": ["The surface stress is rough: in our test on one face of a metal, it went from 0.8 to 1.9 N/m with the mesh and the thickness.", "The cut leaves half of one plane on each side, and a face that ends in a whole plane can have very different values.", "The slab is bare and stoichiometric. A learned potential (PET-OMat) chose its cut and starting positions, from which r²SCAN relaxed it, with its middle held. A reconstruction may have been missed, and no other thickness was tried."], "structure": {"cell": {"a": 6.911, "c": 3.076}, "sites": [["Mg", "2a", 0, 0, 0], ["Ru", "4h", 0.1606, 0.6606, 0.5], ["Ga", "4g", 0.3653, 0.8653, 0]], "relaxed_in": "r²SCAN", "starting_structure": "a calculated one from the Open Quantum Materials Database", "slab": {"atoms": 80, "thickness_A": 12.4, "surface_cell": {"a": 3.08, "b": 30.91, "gamma": 90.0}}}, "values": {"surface_energy_J_per_m2": 1.71, "work_function_eV": 4.06, "tensile_surface_stress_averaged_over_directions_N_per_m": 2.3, "outer_atoms_move_out_from_slab_middle_A": {"Mg": -0.09}}, "ground_state": {"method": "r²SCAN", "program": "dft", "energy_above_hull_meV_per_atom": 0, "magnetic_order": "none"}, "notes_on_the_results": {"notes": ["The cut breaks 16.8 Mg–Ru (3.02 Å), 16.8 Ru–Ga (2.52 to 2.56 Å), 12.6 Mg–Ga (2.69 Å), 2.1 Ga–Ga (2.63 Å) and 2.1 Ru–Ru (3.14 Å) bonds per nm², for the two new faces together.", "Another cut of this face gives 1.71 J/m², as the mean of its two sides."]}, "run_times": {"this_property": ["The learned potential PET-OMat, first guess at the structure, which DFT may not use (10 atoms): 8 s on 4 vCPUs (AMD EPYC).", "The learned potential PET-OMat, screening and relaxations of candidate slabs, 3 runs (at most 112 atoms): from 98 s (1 face) to 5.6 min (9 faces) on 16 vCPUs (AMD EPYC), summing to 9.6 min.", "r²SCAN relaxation in a fixed cell, 6 runs (cell with vacuum): from 34 s (30 atoms, 48 k-points, 5 steps) to 4.1 min (80 atoms, 24 k-points, 4 steps) on 16 vCPUs, summing to 11 min.", "r²SCAN single point, 11 runs: from 9 s (10 atoms, 1,440 k-points) to 3.2 min (80 atoms, 36 k-points, cell with vacuum) on 16 vCPUs, summing to 11 min.", "Together these used 8.4 vCPU-hours.", "These runs were for 6 cuts of its faces together."]}}